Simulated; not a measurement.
{"formula": "HgGeI4", "space_group": "C2/m", "property": "effective masses", "method": {"name": "r²SCAN+rVV10 without spin–orbit coupling or phonons, as the bare bands' conductivity masses, averaged over each edge's carriers at 300 K", "program": "The DFT code and BoltzTraP2 26.3.1", "known_error": "In our tests against HSE06 with spin–orbit coupling, r²SCAN's mean masses were 8% off for the electrons of 12 semiconductors and 13% off for the holes of nine, which were mostly too light."}, "notes": ["The layers lie in the bc plane.", "A carrier's mass is the harmonic mean over directions.", "The distance to the next band is the least at one k-point, among the states within 0.1 eV of the edge.", "Spin–orbit coupling on its heavy atoms can change the masses markedly.", "Coordinates of k are in the reciprocal axes of the conventional cell."], "caution": "The crystal's structure or ground state is in some doubt; see the notes after the results.", "values": {"electron_mass_mₑ": 0.49, "electron_masses_by_direction_mₑ": {"at 6° from c": 0.36, "along b": 0.52, "at 6° from the normal to the bc plane": 0.73}, "electron_mass_within_layers_mₑ": 0.43, "electron_density_of_states_mass_mₑ": 0.76, "effective_density_of_conduction_states_at_300_K_per_cm3": 1.6e+19, "conduction_bottom_at": "near k = (1, 0.46, −0.5)", "distance_to_the_next_conduction_band_eV": 1.96, "hole_mass_mₑ": 0.91, "hole_masses_by_direction_mₑ": {"along b": 0.5, "at 5° from a": 0.95, "at 5° from the normal to the ab plane": 3.7}, "hole_mass_within_layers_mₑ": 0.81, "hole_density_of_states_mass_mₑ": 3.3, "effective_density_of_valence_states_at_300_K_per_cm3": 1.5e+20, "valence_top_at": "near k = (0.08, 0.23, −0.4)", "distance_to_the_next_valence_band_eV": 0.29}, "structure": {"cell": {"a": 15.554, "b": 4.254, "c": 7.304, "beta": 117.28}, "sites": [["Hg", "2a", 0, 0, 0], ["Ge", "2d", 0, 0.5, 0.5], ["I", "4i", 0.1279, 0, 0.465], ["I", "4i", 0.3727, 0, 0.0424]], "relaxed_in": "r²SCAN+rVV10", "starting_structure": "a calculated one from the Alexandria database"}, "ground_state": {"method": "r²SCAN+rVV10", "program": "dft", "energy_above_hull_meV_per_atom": 26, "magnetic_order": "none"}, "notes_on_the_results": {"notes": ["The remaining notes are on the crystal's structure and ground state.", "At its size, the gap in r²SCAN+rVV10 is typically 20 to 40% too narrow, by our tests, and can be under half the real one."]}, "run_times": {"this_property": ["r²SCAN+rVV10 single point with band energies, 3 runs (6 atoms, 48 k-points): from 12 s (bands at 2 k-points) to 22 s (bands at 72 k-points) on 4 vCPUs (Intel Xeon), summing to 52 s.", "r²SCAN+rVV10 single point with band energies, 4 runs (6 atoms, 48 k-points): from 8 s (bands at 281 k-points) to 19 s (bands at 250 k-points) on 16 vCPUs, summing to 55 s.", "BoltzTraP2, band interpolation and Boltzmann transport (6 atoms, 3 bands, 610 irreducible k-points): 37 s on 4 vCPUs (AMD EPYC).", "Together these used 21 vCPU-minutes."]}}